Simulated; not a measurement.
{"formula": "Li2CuCl4", "space_group": "C2/m", "property": "magnetic ground state among collinear orders", "method": {"name": "r²SCAN", "program": "dft", "known_error": "On insulators without a U in our tests, it told rightly whether a magnet has a net moment or is an antiferromagnet in 124 of 135, missed measured ordered moments by 0.4 μB on average, and gave an order to 9 of 22 that really have none. Its competing phases and elements may have used any of our builds. Put on one zero, their energies agreed within 0.13 meV per atom in nine of ten, but about one magnetic run in fifty ended in another state."}, "notes": ["The moments are spins alone, and a site's is that within a sphere whose radius is about 0.4 of its atom's shortest bond.", "A label such as Cl1 counts that element's sites, in the structure's order."], "caution": "Some of these results are doubtful; see the notes after them.", "structure": {"cell": {"a": 7.344, "b": 9.912, "c": 3.689, "beta": 93.83}, "sites": [["Li", "4e", 0.25, 0.25, 0], ["Cu", "2c", 0, 0, 0.5], ["Cl", "4h", 0, 0.2345, 0.5], ["Cl", "4i", 0.2387, 0, 0.9345]], "relaxed_in": "r²SCAN", "starting_structure": "a calculated one, made by putting other elements into a structure from the Materials Project or the Crystallography Open Database and relaxing it with the learned potential PET-OMat"}, "values": {"magnetic_order": "antiferromagnetic", "kind_of_order_is_decided_in_this_method": true, "net_moment_μB_per_formula_unit": 0.0, "site_moments_μB": {"Cu": [0.58, -0.58], "Cl1": [0.08, -0.08], "Cl2": [0.08, -0.08]}, "list_of_orders": [{"order": "the ground state's order (spins opposed in all of the Cu–Cu pairs at 3.69 Å and none at 6.17 Å)", "energy_meV_per_magnetic_atom": -5.7}, {"order": "spins opposed in half of the Cu–Cu pairs at 3.69 Å and half at 6.17 Å", "energy_meV_per_magnetic_atom": -5.5}, {"order": "spins opposed in none of the Cu–Cu pairs at 3.69 Å and all at 6.17 Å", "energy_meV_per_magnetic_atom": -5.0}, {"order": "spins opposed in none of the Cu–Cu pairs at 3.69 Å and half at 6.17 Å", "energy_meV_per_magnetic_atom": -2.8}, {"order": "parallel spins", "energy_meV_per_magnetic_atom": 0}]}, "ground_state": {"method": "r²SCAN", "program": "dft", "energy_above_hull_meV_per_atom": 12}, "notes_on_the_results": {"notes": ["By their coarse meshes of k-points, the list's energies can be several meV off.", "Spins are opposed in all of the Cu–Cu pairs at 3.69 Å. The spins form alternating (001) layers, 3.7 Å apart.", "This is the lowest state found from nine collinear starts. The list's distances and energies, per Cu, are from rougher runs with fewer k-points, on the structure relaxed from parallel spins. With the full k-points, and relaxed only where that promised a gain, this state lies 5.7 meV per Cu below parallel spins. Relaxing this order promised next to no gain, so its structure is the one to which the parallel start relaxed. The list leaves out further states, from −2.3 up.", "Without a U, the gap in r²SCAN of a compound with moments on an open d shell can be several times too narrow."]}}